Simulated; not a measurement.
{"formula": "CuC2S2O6F6", "space_group": "P-1", "property": "orbital make-up of the electronic states", "method": {"name": "r²SCAN+rVV10, with Löwdin's projections of the states", "program": "our DFT code", "known_error": "In our tests on 61 crystals, our DFT code and VASP agreed within 0.05 eV on a centre and 1 point on a share nine times in ten, but another choice of orbitals often changes a share by 10 to 60% of itself, and typically moves a centre by 0.1 eV, or by 0.3 for an early metal's d and 0.7 for a metal's p."}, "notes": ["Our DFT code projects the states on free atoms' orbitals, made orthogonal by Löwdin's method, and our own script averages over energy, so counts and shares are approximate.", "A shell's centre is the mean energy of the middle 80% of its filled states, over all its element's atoms, and its marks are the means around their 10% and 90% points. Its count includes its share of the bonds, so a formally empty shell has one too.", "Energies are from the valence-band top, and states are counted down to −12 eV. A shell may have gaps between its marks, so its centre is a mean and needn't be a level. Weight in a distant band can pull a mark far out, and the centre too.", "The shares of the highest filled and the lowest empty state are means over any states that are degenerate with them. Those within 0.3 eV can differ, since a flatter band nearby can outweigh that state.", "The rest of the states lies in shells that aren't named, such as most elements' outer s, or in no orbital, as between the atoms. Most metals' empty p shells aren't projected on, so their neighbours' counts and shares take in part of that weight.", "The remaining notes are on the crystal's structure and ground state.", "r²SCAN binds monovalent Cu in oxides too weakly against divalent Cu and the metal, by about 0.1 eV for each Cu atom in our test against measurement. So it makes Cu₂O unstable against CuO and Cu, though the real one is stable.", "Without a U, the gap in r²SCAN+rVV10 of a compound with moments on an open d shell can be several times too narrow.", "r²SCAN+rVV10 can choose the wrong magnetic order, or give one to a crystal that really has none."], "caution": "Some of these results are doubtful; see the notes after them.", "values": {"filled_shells": {"Cu 3d": {"electrons_per_atom": 9.2, "centre_eV": -2.08, "lower_mark_eV": -4.8, "upper_mark_eV": -0.6}, "C 2p": {"electrons_per_atom": 1.4, "centre_eV": -8.61, "lower_mark_eV": -10.6, "upper_mark_eV": -2.6}, "S 3p": {"electrons_per_atom": 1.4, "centre_eV": -6.94, "lower_mark_eV": -9.4, "upper_mark_eV": -4.0}, "O 2p": {"electrons_per_atom": 4.8, "centre_eV": -4.0, "lower_mark_eV": -7.9, "upper_mark_eV": -1.5}, "F 2p": {"electrons_per_atom": 5.2, "centre_eV": -5.94, "lower_mark_eV": -9.5, "upper_mark_eV": -3.9}}, "shares_within_0.3_eV_of_the_valence_band_top_percent": {"Cu 3d": 70, "O 2p": 22, "F 2p": 1, "C 2p": 1, "S 3p": 1, "the rest": 5}, "shares_within_0.3_eV_of_the_conduction_band_bottom_percent": {"Cu 3d": 69, "O 2p": 20, "S 3p": 1, "C 2p": 1, "F 2p": 1, "the rest": 7}, "shares_of_the_highest_filled_state_percent": {"Cu 3d": 64, "O 2p": 28, "C 2p": 1, "F 2p": 1, "the rest": 5}, "shares_of_the_lowest_empty_state_percent": {"Cu 3d": 70, "O 2p": 19, "S 3p": 2, "C 2p": 1, "F 2p": 1, "the rest": 7}}, "structure": {"cell": {"a": 4.723, "b": 4.868, "c": 10.525, "alpha": 87.84, "beta": 77.39, "gamma": 61.93}, "sites": [["Cu", "1a", 0, 0, 0], ["C", "2i", 0.4438, 0.7936, 0.336], ["S", "2i", 0.4492, 0.2722, 0.8437], ["O", "2i", 0.1393, 0.2574, 0.8815], ["O", "2i", 0.2747, 0.994, 0.1171], ["O", "2i", 0.4189, 0.5745, 0.869], ["F", "2i", 0.1607, 0.7896, 0.3825], ["F", "2i", 0.3194, 0.4334, 0.6162], ["F", "2i", 0.4133, 0.0675, 0.3706]], "relaxed_in": "r²SCAN+rVV10", "starting_structure": "a measured one from the Crystallography Open Database"}, "ground_state": {"method": "r²SCAN+rVV10", "program": "our DFT code", "energy_above_hull_meV_per_atom": 128, "magnetic_order": "antiferromagnetic"}, "notes_on_the_results": {"notes": ["What a shell has below the lowest energy that is counted, as in the 2s bands of N, O and F, is left out, so its count can be short. That limit may run through a band here, so the marks and centres of C 2p may depend on it.", "The remaining notes are on the crystal's structure and ground state.", "Its volume ends 6% smaller than in the measured structure from which it began. The calculation leaves out thermal and zero-point expansion."]}, "run_times": {"this_property": ["Our DFT code, r²SCAN+rVV10 single point with density of states (34 atoms, 54 k-points, 504-point k-mesh for the density of states, spin-polarised): 2.0 min on 16 vCPUs (AMD EPYC)."]}}